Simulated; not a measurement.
{"film": "IrAl", "face": "IrAl(110)", "precursor": "Ir(C2H4)2Cp", "co_reactants": ["Al(CH3)3", "H2"], "abbreviations": {"CpH": "cyclopentadiene, C5H6", "Cp": "cyclopentadienyl, C5H5"}, "about": "A calculated cycle of thermal atomic layer deposition (ALD), in growth on one face of the film itself, so it says nothing of nucleation on another material. Its values are calculated, and use a measurement only where they say so. The precursor and the process may never have been tried, and volatility wasn't calculated. * marks an adsorbed species, (g) a gas and (s) a solid. Formulas show which atoms are joined, and no multiple bonds.", "caveat": "In rev-vdW-DF2's tests of this slab with Cl, CO and an adatom, a finer k-mesh than the energies' moved an energy of adsorption by up to 0.04 eV (2.2%), a wider cell (where the site was the same) by 0.02 eV (1.0%), and more held layers by 0.08 eV (4.1%), where the percentages are of those energies' mean size.", "series": ["Thermal ALD on IrAl(110) with Al(CH3)3 and then H2, in which the metal's precursor changes", "Thermal ALD on IrAl(110) from Ir(C2H4)2Cp, in which the co-reactant changes", "Thermal ALD from Ir(C2H4)2Cp and Al(CH3)3 and then H2, in which the film or its face changes"], "conditions": "Ir(C2H4)2Cp at 10 Pa for 2 s, then Al(CH3)3 at 100 Pa for 10 s, then H2 at 100 Pa for 10 s, each followed by 5 s in vacuum. Single Al(CH3)3 units are in equilibrium with larger molecules, which are taken to land as such units with no barrier.", "method": {"slab": "The slab was cut from the crystal at rev-vdW-DF2's lattice (a = 3.006 Å), and is 6.5 Å thick, with its lowest 50% of atoms held and Al and Ir outermost. In rev-vdW-DF2 it had the lowest surface energy, by only 1 to 3%, of 8 endings of 5 low-index faces that aren't polar, each in its smallest cell, at chemical potentials midway between those of the film's equilibria with its two neighbouring solids.", "dft": "Plane-wave PAW DFT in our DFT code. Each adsorbed fragment and each step was calculated alone on a slab about 11 to 14 Å wide. Learned potentials proposed poses and paths, and rev-vdW-DF2 gave the structures and the adsorbates' harmonic vibrations. r²SCAN+rVV10, optB88-vdW and RPBE are single points on those. optB88-vdW is close kin to rev-vdW-DF2, so their agreement shows little. RPBE has no dispersion, and can leave a molecule unbound on those structures, which acts as a false barrier to its landing, so its kinetics means little for bulky precursors.", "network": "The steps were listed by rule: the loss of each ligand, the scissions of small fragments, chosen transfers of H and of ligands, and the ways to volatile products. A step outside that list may be faster. A metal complex or silane that any of our cycles doses is taken only in the pose in which it lands, even where a step makes it on the face. Some have a form that is lower by 0.2 to about 2 eV, so such a step can be far too slow. A larger ligand breaks down only by the one or two routes that a rough search with the learned potential PET-MAD found easiest, and takes H in one order. That choice matters: for one Ru precursor, adding other cycles' carbon fragments cut the growth 7 to 600 times, and the precursor's own deposition thousands of times. The co-reactant by itself runs on all this cycle's steps, which depend on the precursor's ligands, so its own deposit, and whether growth counts as self-limited, can differ greatly between cycles on one face.", "rates": "Harmonic transition-state theory, on the adsorbates' own modes less a saddle's lowest, with those under 50 cm⁻¹ raised to that, and ideal gases with their full entropy. There's no tunnelling, and equivalent paths count once. Diffusion and a molecule's landing in its adsorbed state are assumed to have no barrier. An atom joins or leaves a solid, with no barrier, as a bare adatom. On a flat face a lone one usually lies well above the solid, so the last ligand may leave more easily at a real step or island. A metal atom can also do so with one of the face's O, as at a kink, and in a further run with one halogen. Either can give etching, which may or may not be real. Where DFT's layers of a compound film's own elements, or of Al or Zn, gather into islands, atoms also pass straight between those and the solids, which can speed etching as well as growth, though a step's values are a lone adatom's. Other atoms first have to leave theirs.", "simulation": "Our own mean-field rate equations, with 15 sites a nm² and nothing fitted to measurements, ran from the clean face for up to 100 cycles. Residues can go on building up for thousands, so even a growth that isn't marked as still changing may later fall, or stop. By-products never return, one with a metal, Si or B but no C or H leaves no faster than its vapour pressure in that functional allows (where it isn't also a reactant, and the calculated solids and 100 Pa of O2 can make it up; RPBE's is often many powers of ten above the others', and can give false etching), and the face keeps its structure. In a cycle, residues stay on top and block the face, and a solid that their chemical potentials favour is only noted. The precursor was also run by itself, on the steps that all its cycles on this face share, and once more with its metal's carbides, nitrides, oxides and phosphides free to grow and one atomic layer of the film within reach. Any carbon of its own can also become graphite, with no barrier, in a third such run, and in no other. In those three its own O, and its N except on a nitride, are crowded as its other fragments are. No other solid has a surface of its own, so the model can miss the growth of an oxide that ends a real window. The cycles ended sooner only where they repeated exactly, or were very slow to integrate. Any others are marked as still changing if their deposit varied by over 5% plus 0.005 atoms a nm² in the last 30, unless they swing. A swing's mean can depend on the time steps. The metal and each calculated compound of the film's two elements can grow, with no barrier to nucleation or to mixing, though a bare metal atom reaches a compound only through its pure solid, and one atomic layer of the earlier film can react in each cycle, or in the whole of a reactant's run by itself. Many windows rest on that depth. Bare foreign adatoms that are under 1e-20 a site name no solid, unless the face also holds islands of them, or bare carbon chains.", "crowding": "A fragment's binding weakens as in DFT's layers of it, or of one with the same two or more atoms other than H, and steeply beyond the densest, which a small cell can make too sharp for a large ligand. Any other, and NH3, is raised by the layer's spreading pressure times its van der Waals footprint, and if it's volatile by at most its binding. Any attraction in DFT's layers is left out, unless single atoms gather into islands. A gas with a calculated vapour pressure counts as volatile above 1e-4 Pa, a sharp switch that can itself start or stop the growth. Only this cycle's own layers lend their curves, so another cycle on this face may crowd the same fragment differently. A molecule that may lie on top of the layer takes almost no room, so one that evaporates slowly can pile up past a layer. A metal complex's saddle is raised as its reactants are, and any other by the mean of its two sides. There are no hydrogen bonds between unlike species, so NH3 and H2O are hindered too much. In 5678 of our rev-vdW-DF2 calculations of a fragment or a saddle in a layer of another, made after this rule was chosen, the mean rise was 0.52 eV, and 0.80 eV by this rule, whose mean error was 0.50 eV (77% of the rises' mean size). 40% of those layers were of O, CO, Cl or F, and 75% on pure metals. A full layer can jam, since a step's products need their whole size in it, which can give a false lack of growth. Growth can be very sensitive to those sizes: making one residue 7% smaller cut one cycle's a hundredfold, and giving fragments that differ only in H their own sizes, in place of one, moved some onsets by over 200 K, in several functionals alike. The model also assumes that H crowds only H, that bare metal atoms crowd only each other, that a co-reactant's own O, N, halogen, Si, B, Al or Zn species crowd only each other (but for O beside a halide or oxide precursor), and that all the rest crowd each other. In DFT's layers those groups do crowd each other. The assumption stands in for a real layer's defects and for reactions on top of it, so the groups' amounts can add up to more than a real face holds. One further run has a single group. Where a layer was calculated in two cells, and its lone fragment binds more strongly in the wider one than in the narrower, that gain is left out, as is any smaller repulsion."}, "checks_against_measurements": ["This model missed our pass mark against published processes (70% of each outcome right, and temperatures within 50 K, better than guessing their median and 75% in order). So did an earlier version, whose cases guided its changes. It ran at its own doses, on flat faces, and is fitted to no case, but wasn't built blind to any. Growth counted, self-limited or not, at any temperature that the paper tried, unless one foreign solid stayed favoured. The figures are rev-vdW-DF2's. Its new cases are too few for a pass. Of 6 processes that grew the metal, it grew it in 3, but all of those are just old cases with one more dose. In 6 that grew an oxide or a nitride, it grew no metal, but nothing else either. For 7 precursors, its temperatures of decomposition were a mean 219 K from the published ones (42% of the absolute temperature; +162 K with its sign), or 120 K (23%; +40 K) if their carbon can become graphite, against 85 K for guessing their median. Many of the published ones are only upper bounds, and one is disputed. On the old cases, which are no test of the changes, it grew the metal in 19 of the 24 that did (RPBE in 4, and rev-vdW-DF2 in 2 if every adsorbate crowds every other), and wrongly in 3 of the 11 that didn't. It was off by 78 K (16%; +58 K) in 18 lowest reported temperatures of growth, against 47 K for guessing, and by 267 K (50%; +255 K) in 8 of decomposition, or 126 K (24%; +37 K) with graphite, against 86 K. Temperatures outside 50 to 650 °C count as those ends, and without graphite 9 of the 15 precursors didn't decompose below 650 °C. Most of the processes that grew the metal burn the ligands of Ru, Rh or Ir, and none confirms the model's growth from a chloride, or of a silicide or an aluminide.", "Against the tabulated enthalpies of 26 whole reactions of 12 precursors (halides, carbonyls and RuO₄), for each molecule of precursor, the mean absolute error was 1.57 eV (47% of the mean size) in rev-vdW-DF2, 1.59 (47%) in r²SCAN+rVV10, 1.94 (57%) in optB88-vdW and 1.76 (52%) in RPBE. Every one was too far uphill in every method, so the methods' spread doesn't show this error. VASP repeated three of them in all but RPBE, and was a further 0.05 to 0.36 eV uphill (2% to 13% of the error). In rev-vdW-DF2, 93 differences between them of over 0.3 eV (5.1 on average) were 15% off, and 95% had the right sign. So rev-vdW-DF2 missed our pass mark (0.5 eV and 15%). For 3 that burn two precursors' ligands, the mean absolute error was 5.53 eV (8.9% of the mean size) in rev-vdW-DF2, 4.46 (7.1%) in r²SCAN+rVV10, 5.67 (9.1%) in optB88-vdW and 4.88 (7.8%) in RPBE. So rev-vdW-DF2 missed our pass mark (the same).", "Against 15 barriers of small molecules on Ru, Rh, Ir and NiAl, derived from measurements (three are those of functionals that match molecular beams, one of them RPBE), the mean absolute error was 0.41 eV (46% of the mean size) in rev-vdW-DF2, 0.50 (55%) in r²SCAN+rVV10, 0.35 (39%) in optB88-vdW and 0.16 (18%) in RPBE. On average rev-vdW-DF2 put the 7 from the gas 0.56 eV (77%) too low, the 5 splittings on the surface 0.29 eV (31%) too low and the 3 recombinations 0.28 eV (22%) too high. In rev-vdW-DF2, 29 differences between them of over 0.2 eV (0.87 on average) were 58% off, and 86% had the right sign. So rev-vdW-DF2 missed our pass mark (0.2 eV and 25%, with differences under 50% off and 85% right in sign). RPBE met it. Trends between faces are barely tested. No measured case had a halogen, a precursor or a large ligand, or was on Mo or a silicide.", "Against 9 binding energies of H, O and small molecules on Ru, Rh and Ir, derived from measurements, the mean absolute error was 0.33 eV (29% of the mean size) in rev-vdW-DF2, 0.49 (43%) in r²SCAN+rVV10, 0.33 (29%) in optB88-vdW and 0.29 (25%) in RPBE. In rev-vdW-DF2, all of them were too strong. RPBE's error is mostly that of NH₃ and two alkanes, which it binds too weakly or not at all. In rev-vdW-DF2, 7 differences between them of over 0.2 eV (0.61 on average) were 25% off, and 100% had the right sign. So rev-vdW-DF2 missed our pass mark (0.2 eV and 25%, with differences under 50% off and 85% right in sign). Trends between faces are barely tested. No measured case had a halogen, a precursor or a large ligand, or was on Mo or a compound."], "this_network": {"fragments": 69, "steps": {"with a saddle": 86, "with no saddle on their lowest proposed path": 2, "with an estimated top": 6}, "layers": 12}, "how_steps_are_given": "Each functional's list is the reaction energy and the barrier (electronic, in eV), and log10 of the rate constant per second at 200, 300 and 400 °C. All are for the bare face, and count from reactants that lie apart, so crowding changes them. A rate is the constant times each reactant's coverage, and a landing's is for one site at its dose's pressure. The bonds and the prefactor are rev-vdW-DF2's, and the prefactor goes with the electronic barrier at 300 °C. The lists of fastest steps rank only scissions, chosen transfers and desorption, and not additions or most other reverse steps, which may be faster.", "cycle": {"simulation": "rev-vdW-DF2's at 275 °C", "outcome": "self-limited growth, with solid C favoured", "its last cycle's balance for each Ir atom, to two figures, without traces but with side reactions, which an endless supply of gas can make huge": "Ir(C2H4)2Cp(g) + 1.1 Al(CH3)3(g) → 0.014 IrAl3(s) + 0.98 IrAl(s) + 1.1 CpH(g) + 1.9 C2H4(g) + 0.83 C2H2(g) + 0.71 H2(g) + 1.3 CH4(g)", "route": "One closed route along that cycle's net flows, for one unit of IrAl. Others run beside it, so its net reaction needn't be the balance. On balance this route takes up no H2.", "net": {"reaction": "Ir(C2H4)2Cp(g) + Al(CH3)3(g) → IrAl(s) + CpH(g) + 2 C2H4(g) + 2/3 C2H2(g) + 5/3 CH4(g)", "electronic energy, and free energy at 200, 300 and 400 °C with each gas at 1 bar, in eV": {"rev-vdW-DF2": [-0.94, -3.1, -3.52, -3.93], "r²SCAN+rVV10": [-0.89, -3.05, -3.47, -3.88], "optB88-vdW": [-0.92, -3.08, -3.5, -3.91], "RPBE": [-1.26, -3.42, -3.84, -4.25]}, "agreement": "The functionals agree on the sign at 300 °C, where they differ by up to 0.37 eV, or 10% of its mean size.", "by_other_methods": {"about": "Enthalpy at 298 K, partly from measurement. The gases and the solid's free atoms are in each method, in Gaussians, with rev-vdW-DF2's vibrations. The atoms condense by their elements' measured enthalpies of sublimation (CRC Handbook, 2000), and a compound forms from its elements in rev-vdW-DF2. It has no spin–orbit coupling, whose lowering of a heavy atom would put deposition further downhill. No rate or simulation uses it. Against the tabulated enthalpies of 12 reductions of gaseous halides and oxides by H₂, the mean absolute error was 0.46 eV (20% of the mean size) in ωB97M-V, 0.55 (23%) in ωB97M(2) and 0.35 (15%) in CCSD(T). So ωB97M-V missed our pass mark (0.5 eV and 15%). On the 26 reactions by which the slabs' methods were checked, the mean absolute error was 0.72 eV (21% of the mean size) in ωB97M-V, 0.85 (25%) in ωB97M(2) and 0.32 (9.4%) in CCSD(T). On the 3 that burn ligands, the mean absolute error was 1.68 eV (2.7% of the mean size) in ωB97M-V, 1.68 (2.7%) in ωB97M(2) and 0.32 (2.1%) in CCSD(T) (on the 1 that gave a value). No scored case had Rh or Ir.", "enthalpy_at_25_°C_eV": {"CCSD(T)": -0.69, "ωB97M-V": -0.7, "ωB97M(2)": 0.03}}}, "doses": [{"dose": "Ir(C2H4)2Cp", "sum": "Ir(C2H4)2Cp(g) + Al* → IrAl(s) + CCHCHCHC* + 2 C2H4(g) + H2(g)", "steps": [{"step": "Ir(C2H4)2Cp(g) → Ir(C2H4)2(Cp)*", "rev-vdW-DF2": [-0.66, 0.0, 3.7, 3.6, 3.6], "r²SCAN+rVV10": [-0.84, 0.0, 3.7, 3.6, 3.6], "optB88-vdW": [-0.72, 0.0, 3.7, 3.6, 3.6], "RPBE": [0.39, 0.39, -5.7, -4.7, -4.0]}, {"step": "Ir(C2H4)2(Cp)* → Ir(cyclo[CCHCHCHCH])(C2H4)2* + H*", "rev-vdW-DF2": [-2.01, 0.09, 12.7, 12.6, 12.6], "r²SCAN+rVV10": [-2.34, 0.04, 13.0, 13.1, 13.0], "optB88-vdW": [-1.75, 0.16, 11.9, 12.0, 12.0], "RPBE": [-0.82, 0.31, 10.3, 10.6, 10.9], "bonds_at_the_saddle": "C–H 1.47 Å", "log10_prefactor": 13.4}, {"step": "Ir(cyclo[CCHCHCHCH])(C2H4)2* → Ir(C2H4)2* + cyclo[CCHCHCHCH]*", "rev-vdW-DF2": [0.42, 0.79, 5.2, 6.8, 7.9], "r²SCAN+rVV10": [0.56, 1.03, 2.7, 4.7, 6.1], "optB88-vdW": [0.23, 0.6, 7.3, 8.5, 9.3], "RPBE": [-0.02, 0.53, 8.0, 9.0, 9.8], "bonds_at_the_saddle": "Ir–C 2.44 Å", "log10_prefactor": 13.7}, {"step": "Ir(C2H4)2* → Ir(C2H4)* + C2H4*", "rev-vdW-DF2": [-0.13, 0.72, 5.9, 7.2, 8.1], "r²SCAN+rVV10": [-0.16, 0.76, 5.6, 6.9, 7.8], "optB88-vdW": [-0.05, 0.75, 5.6, 7.0, 7.9], "RPBE": [-0.27, 0.85, 4.6, 6.1, 7.1], "bonds_at_the_saddle": "Ir–C 2.38 Å", "log10_prefactor": 13.5}, {"step": "cyclo[CCHCHCHCH]* → cyclo[CCCHCHCH]* + H*", "rev-vdW-DF2": [-0.34, 0.47, 9.2, 9.9, 10.4], "r²SCAN+rVV10": [-0.44, 0.41, 9.9, 10.5, 10.9], "optB88-vdW": [-0.32, 0.5, 8.9, 9.7, 10.2], "RPBE": [-0.32, 0.5, 9.0, 9.7, 10.2], "bonds_at_the_saddle": "C–H 1.43 Å", "log10_prefactor": 14.1}, {"step": "cyclo[CCCHCHCH]* → CCHCHCHC*", "rev-vdW-DF2": [-0.34, 0.81, 4.7, 6.2, 7.2], "r²SCAN+rVV10": [-0.4, 0.86, 4.3, 5.8, 6.9], "optB88-vdW": [-0.27, 0.81, 4.8, 6.2, 7.2], "RPBE": [-0.35, 0.87, 4.1, 5.7, 6.8], "bonds_at_the_saddle": "C–C 2.25 Å", "log10_prefactor": 13.3}, {"step": "Ir(C2H4)* → Ir* + C2H4*", "note": "Its lowest proposed path had no saddle. Any further barrier is the height of a pose on that path over the lowest one.", "rev-vdW-DF2": [0.43, 1.11, 1.0, 3.1, 4.6], "r²SCAN+rVV10": [0.42, 1.14, 0.7, 2.9, 4.4], "optB88-vdW": [0.43, 1.11, 1.0, 3.2, 4.7], "RPBE": [0.73, 1.48, -3.0, -0.1, 1.9], "log10_prefactor": 12.9}, {"step": "C2H4* → C2H4(g)", "times": "2", "rev-vdW-DF2": [1.34, 1.34, 3.1, 5.4, 7.0], "r²SCAN+rVV10": [1.57, 1.57, 0.6, 3.3, 5.2], "optB88-vdW": [1.24, 1.24, 4.1, 6.3, 7.7], "RPBE": [0.69, 0.69, 10.0, 11.1, 11.9], "log10_prefactor": 17.2}, {"step": "2 H* → H2*, with no saddle by assumption", "note": "Many starts of H2* fell apart as they relaxed on the learned potential PET-MAD, so the simulation lets it split and rejoin with no saddle, beside any path that has one. DFT didn't test that.", "reaction_energy_eV": {"rev-vdW-DF2": 1.2, "r²SCAN+rVV10": 1.43, "optB88-vdW": 1.09, "RPBE": 1.04}}, {"step": "H2* → H2(g)", "rev-vdW-DF2": [0.04, 0.04, 11.7, 11.6, 11.5], "r²SCAN+rVV10": [0.04, 0.04, 11.7, 11.6, 11.5], "optB88-vdW": [0.06, 0.06, 11.5, 11.5, 11.4], "RPBE": [-0.01, 0.0, 12.2, 12.0, 11.9], "log10_prefactor": 11.9}, {"step": "Ir* → Ir(s)", "reaction_energy_eV": {"rev-vdW-DF2": -1.71, "r²SCAN+rVV10": -1.82, "optB88-vdW": -1.55, "RPBE": -1.53}}, {"step": "1/3 Ir(s) + Al* → 1/3 IrAl3(s)", "times": "3", "reaction_energy_eV": {"rev-vdW-DF2": 0.01, "r²SCAN+rVV10": -0.05, "optB88-vdW": 0.0, "RPBE": -0.2}}, {"step": "1/2 IrAl3(s) → 1/2 IrAl(s) + Al*", "times": "2", "reaction_energy_eV": {"rev-vdW-DF2": -0.5, "r²SCAN+rVV10": -0.49, "optB88-vdW": -0.49, "RPBE": -0.29}}]}, {"dose": "Al(CH3)3", "sum": "Al(CH3)3(g) + 2/3 Al* → 5/3 Al(CH3)* + 2/3 C2H2(g) + 4/3 H2(g)", "steps": [{"step": "Al(CH3)3(g) → Al(CH3)3*", "rev-vdW-DF2": [-1.81, 0.0, 5.0, 4.9, 4.9], "r²SCAN+rVV10": [-2.07, 0.0, 5.0, 4.9, 4.9], "optB88-vdW": [-1.77, 0.0, 5.0, 4.9, 4.9], "RPBE": [-0.77, 0.0, 5.0, 4.9, 4.9]}, {"step": "Al(CH3)3* → Al(CH3)2* + CH3*", "note": "Its lowest proposed path had no saddle. Any further barrier is the height of a pose on that path over the lowest one.", "rev-vdW-DF2": [-0.26, 0.0, 13.0, 13.1, 13.1], "r²SCAN+rVV10": [-0.34, 0.0, 13.0, 13.1, 13.1], "optB88-vdW": [-0.17, 0.0, 13.0, 13.1, 13.1], "RPBE": [-0.28, 0.0, 13.0, 13.1, 13.1], "log10_prefactor": 13.1}, {"step": "Al(CH3)2* → Al(CH3)* + CH3*", "rev-vdW-DF2": [-0.39, 0.22, 11.0, 11.3, 11.6], "r²SCAN+rVV10": [-0.37, 0.15, 11.7, 11.9, 12.1], "optB88-vdW": [-0.41, 0.28, 10.4, 10.8, 11.1], "RPBE": [-0.46, 0.29, 10.2, 10.7, 11.0], "bonds_at_the_saddle": "Al–C 3.54 Å", "log10_prefactor": 13.2}, {"step": "Al* + CH3* → Al(CH3)*", "times": "2/3", "rev-vdW-DF2": [-0.83, 0.79, 4.6, 6.0, 7.0], "r²SCAN+rVV10": [-0.93, 0.95, 2.9, 4.6, 5.8], "optB88-vdW": [-0.87, 0.77, 4.8, 6.2, 7.2], "RPBE": [-1.12, 0.81, 4.4, 5.8, 6.9], "bonds_at_the_saddle": "Al–C 2.67 Å", "log10_prefactor": 13.0}, {"step": "CH3* → CH2* + H*", "times": "4/3", "rev-vdW-DF2": [-0.05, 0.48, 8.1, 8.8, 9.3], "r²SCAN+rVV10": [-0.17, 0.39, 9.1, 9.6, 10.0], "optB88-vdW": [0.07, 0.62, 6.6, 7.6, 8.2], "RPBE": [0.08, 0.59, 7.0, 7.8, 8.5], "bonds_at_the_saddle": "C–H 1.55 Å", "log10_prefactor": 13.0}, {"step": "CH2* → CH* + H*", "times": "4/3", "rev-vdW-DF2": [-0.15, 0.59, 7.9, 8.8, 9.5], "r²SCAN+rVV10": [-0.21, 0.63, 7.5, 8.5, 9.2], "optB88-vdW": [-0.09, 0.59, 7.9, 8.8, 9.5], "RPBE": [-0.16, 0.7, 6.7, 7.9, 8.7], "bonds_at_the_saddle": "C–H 1.48 Å", "log10_prefactor": 14.0}, {"step": "2 CH* → C2H2*", "times": "2/3", "rev-vdW-DF2": [-1.17, 0.81, 3.3, 4.8, 5.9], "r²SCAN+rVV10": [-1.2, 0.86, 2.7, 4.4, 5.5], "optB88-vdW": [-1.25, 0.73, 4.1, 5.5, 6.5], "RPBE": [-1.05, 0.98, 1.5, 3.4, 4.7], "bonds_at_the_saddle": "C–C 2.18 Å", "log10_prefactor": 12.0}, {"step": "C2H2* → C2H2(g)", "times": "2/3", "rev-vdW-DF2": [2.75, 2.75, -11.4, -6.5, -3.0], "r²SCAN+rVV10": [3.1, 3.1, -15.1, -9.5, -5.6], "optB88-vdW": [2.6, 2.6, -9.8, -5.1, -1.8], "RPBE": [2.08, 2.08, -4.2, -0.5, 2.1], "log10_prefactor": 17.7}, {"step": "2 H* → H2*, with no saddle by assumption", "times": "4/3", "values": "as above"}, {"step": "H2* → H2(g)", "times": "4/3", "values": "as above"}]}, {"dose": "H2", "sum": "5/3 Al(CH3)* + CCHCHCHC* + 7/3 H2(g) → 5/3 Al* + CpH(g) + 5/3 CH4(g)", "steps": [{"step": "CCHCHCHC* → cyclo[CCCHCHCH]*", "rev-vdW-DF2": [0.34, 1.15, 1.1, 3.2, 4.7], "r²SCAN+rVV10": [0.4, 1.26, 0.0, 2.3, 3.9], "optB88-vdW": [0.27, 1.08, 2.0, 3.9, 5.3], "RPBE": [0.35, 1.22, 0.4, 2.6, 4.2], "bonds_at_the_saddle": "C–C 2.25 Å", "log10_prefactor": 13.4}, {"step": "H2(g) → H2*", "times": "7/3", "rev-vdW-DF2": [-0.04, 0.0, 5.8, 5.7, 5.7], "r²SCAN+rVV10": [-0.04, 0.0, 5.8, 5.7, 5.7], "optB88-vdW": [-0.06, 0.0, 5.8, 5.7, 5.7], "RPBE": [0.01, 0.01, 5.8, 5.7, 5.7]}, {"step": "H2* → 2 H*, with no saddle by assumption", "times": "7/3", "note": "Many starts of H2* fell apart as they relaxed on the learned potential PET-MAD, so the simulation lets it split and rejoin with no saddle, beside any path that has one. DFT didn't test that.", "reaction_energy_eV": {"rev-vdW-DF2": -1.2, "r²SCAN+rVV10": -1.43, "optB88-vdW": -1.09, "RPBE": -1.04}}, {"step": "cyclo[CCCHCHCH]* + H* → cyclo[CCHCHCHCH]*", "rev-vdW-DF2": [0.34, 0.81, 3.6, 5.1, 6.2], "r²SCAN+rVV10": [0.44, 0.85, 3.2, 4.8, 5.9], "optB88-vdW": [0.32, 0.82, 3.5, 5.0, 6.1], "RPBE": [0.32, 0.81, 3.6, 5.1, 6.1], "bonds_at_the_saddle": "C–H 1.43 Å", "log10_prefactor": 12.2}, {"step": "cyclo[CCHCHCHCH]* + H* → (Cp)*", "rev-vdW-DF2": [-0.39, 0.52, 7.0, 8.0, 8.7], "r²SCAN+rVV10": [-0.38, 0.54, 6.9, 7.9, 8.5], "optB88-vdW": [-0.37, 0.55, 6.7, 7.7, 8.4], "RPBE": [-0.34, 0.52, 7.0, 8.0, 8.7], "bonds_at_the_saddle": "C–H 1.57 Å", "log10_prefactor": 12.6}, {"step": "(Cp)* + H* → CpH*", "rev-vdW-DF2": [-0.18, 0.85, 3.1, 4.7, 5.7], "r²SCAN+rVV10": [-0.25, 0.82, 3.5, 4.9, 5.9], "optB88-vdW": [-0.14, 0.95, 2.1, 3.8, 4.9], "RPBE": [-0.18, 0.94, 2.1, 3.8, 5.0], "bonds_at_the_saddle": "C–H 1.58 Å", "log10_prefactor": 12.1}, {"step": "CpH* → CpH(g)", "rev-vdW-DF2": [2.08, 2.08, -2.9, 0.8, 3.4], "r²SCAN+rVV10": [2.45, 2.45, -6.8, -2.4, 0.6], "optB88-vdW": [1.87, 1.87, -0.6, 2.7, 5.0], "RPBE": [0.84, 0.84, 10.4, 11.8, 12.7], "log10_prefactor": 19.1}, {"step": "Al(CH3)* + H* → AlH(CH3)*", "times": "5/3", "rev-vdW-DF2": [0.08, 0.24, 10.6, 11.0, 11.3], "r²SCAN+rVV10": [0.05, 0.23, 10.7, 11.1, 11.4], "optB88-vdW": [0.09, 0.27, 10.3, 10.7, 11.0], "RPBE": [0.07, 0.24, 10.6, 11.0, 11.3], "bonds_at_the_saddle": "Al–H 2.97 Å", "log10_prefactor": 13.1}, {"step": "AlH(CH3)* → AlH* + CH3*", "times": "5/3", "rev-vdW-DF2": [0.85, 1.44, -3.4, -0.8, 1.0], "r²SCAN+rVV10": [1.0, 1.5, -4.1, -1.4, 0.5], "optB88-vdW": [0.81, 1.48, -3.8, -1.2, 0.7], "RPBE": [1.03, 1.73, -6.5, -3.4, -1.2], "bonds_at_the_saddle": "Al–C 3.54 Å", "log10_prefactor": 11.8}, {"step": "AlH* → Al* + H*", "times": "5/3", "note": "Its top isn't a converged saddle, but is held where a learned potential's was.", "rev-vdW-DF2": [-0.11, 0.35, 9.6, 10.2, 10.7], "r²SCAN+rVV10": [-0.11, 0.36, 9.4, 10.1, 10.6], "optB88-vdW": [-0.04, 0.44, 8.6, 9.4, 10.0], "RPBE": [0.02, 0.48, 8.2, 9.1, 9.7], "log10_prefactor": 13.3}, {"step": "CH3* + H* → CH4*", "times": "5/3", "rev-vdW-DF2": [0.08, 0.73, 4.5, 5.8, 6.8], "r²SCAN+rVV10": [0.18, 0.71, 4.7, 6.0, 6.9], "optB88-vdW": [0.0, 0.77, 4.1, 5.5, 6.5], "RPBE": [-0.23, 0.7, 4.7, 6.1, 7.0], "bonds_at_the_saddle": "C–H 1.48 Å", "log10_prefactor": 12.3}, {"step": "CH4* → CH4(g)", "times": "5/3", "rev-vdW-DF2": [0.12, 0.12, 11.6, 11.6, 11.6], "r²SCAN+rVV10": [0.14, 0.14, 11.4, 11.5, 11.5], "optB88-vdW": [0.16, 0.16, 11.3, 11.3, 11.4], "RPBE": [-0.05, 0.0, 13.0, 13.1, 12.9], "log10_prefactor": 12.7}]}]}, "competing_reactions": {"fastest_steps_of_each_reactant_and_ligand": {"Ir(C2H4)2(Cp)*": [{"step": "Ir(C2H4)2(Cp)* → Ir(cyclo[CCHCHCHCH])(C2H4)2* + H*", "values": "as above"}, {"step": "Ir(C2H4)2(Cp)* → Ir(C2H4)2Cp(g)", "rev-vdW-DF2": [0.66, 0.66, 11.1, 12.1, 12.8], "r²SCAN+rVV10": [0.84, 0.84, 9.2, 10.6, 11.5], "optB88-vdW": [0.72, 0.72, 10.5, 11.7, 12.4], "RPBE": [-0.39, 0.0, 13.0, 13.1, 13.1], "log10_prefactor": 18.0}, {"step": "Ir(C2H4)2(Cp)* + H* → Ir(C2H4)2* + CpH*", "note": "Its top is the highest of several saddles.", "rev-vdW-DF2": [-2.15, 0.99, -0.4, 1.4, 2.7], "r²SCAN+rVV10": [-2.41, 0.98, -0.3, 1.5, 2.8], "optB88-vdW": [-2.03, 1.03, -0.8, 1.1, 2.4], "RPBE": [-1.35, 1.72, -8.2, -5.0, -2.8], "bonds_at_the_saddle": "Ir–C 2.12 Å, C–H 2.31 Å", "log10_prefactor": 10.1}], "Al(CH3)3*": [{"step": "Al(CH3)3* → Al(CH3)2* + CH3*", "values": "as above"}, {"step": "Al(CH3)3* → Al(CH3)3(g)", "rev-vdW-DF2": [1.81, 1.81, -1.0, 2.1, 4.3], "r²SCAN+rVV10": [2.07, 2.07, -3.7, -0.1, 2.4], "optB88-vdW": [1.77, 1.77, -0.5, 2.5, 4.7], "RPBE": [0.77, 0.77, 10.0, 11.3, 12.1], "log10_prefactor": 18.1}], "H2*": [{"step": "H2* → 2 H*, with no saddle by assumption", "values": "as above"}, {"step": "H2* → H2(g)", "values": "as above"}, {"step": "H2* → 2 H*", "rev-vdW-DF2": [-1.2, 0.11, 10.2, 10.4, 10.5], "r²SCAN+rVV10": [-1.43, 0.03, 11.0, 11.0, 11.1], "optB88-vdW": [-1.09, 0.13, 10.0, 10.2, 10.3], "RPBE": [-1.04, 0.21, 9.1, 9.5, 9.8], "bonds_at_the_saddle": "H–H 0.77 Å", "log10_prefactor": 11.3}], "C2H4*": [{"step": "C2H4* → CH2CH* + H*", "rev-vdW-DF2": [0.05, 0.68, 6.7, 7.7, 8.5], "r²SCAN+rVV10": [-0.02, 0.64, 7.2, 8.1, 8.8], "optB88-vdW": [0.14, 0.8, 5.4, 6.7, 7.5], "RPBE": [0.14, 0.78, 5.6, 6.8, 7.7], "bonds_at_the_saddle": "C–H 1.52 Å", "log10_prefactor": 13.7}, {"step": "C2H4* → C2H4(g)", "values": "as above"}, {"step": "C2H4* → 2 CH2*", "rev-vdW-DF2": [0.96, 1.93, -6.7, -3.3, -0.9], "r²SCAN+rVV10": [0.93, 2.05, -7.9, -4.3, -1.7], "optB88-vdW": [1.05, 1.9, -6.4, -3.0, -0.6], "RPBE": [1.05, 2.03, -7.7, -4.1, -1.6], "bonds_at_the_saddle": "C–C 2.75 Å", "log10_prefactor": 13.7}], "(Cp)*": [{"step": "(Cp)* → cyclo[CCHCHCHCH]* + H*", "rev-vdW-DF2": [0.39, 0.91, 4.9, 6.4, 7.4], "r²SCAN+rVV10": [0.38, 0.91, 4.8, 6.4, 7.4], "optB88-vdW": [0.37, 0.92, 4.7, 6.3, 7.3], "RPBE": [0.34, 0.85, 5.5, 6.9, 7.9], "bonds_at_the_saddle": "C–H 1.57 Å", "log10_prefactor": 14.4}], "CH3*": [{"step": "CH3* → CH2* + H*", "values": "as above"}, {"step": "CH3* → CH3(g)", "rev-vdW-DF2": [2.04, 2.04, -4.9, -1.3, 1.1], "r²SCAN+rVV10": [1.93, 1.93, -3.6, -0.3, 2.0], "optB88-vdW": [1.99, 1.99, -4.3, -0.9, 1.5], "RPBE": [1.58, 1.58, 0.1, 2.8, 4.6], "log10_prefactor": 16.6}]}, "the_precursor_alone": {"about": "One dose and purge of the precursor on the clean face at 400 °C, in rev-vdW-DF2's simulation.", "gases_given_off_less_taken_up_per_nm2": {"H2(g)": 6.6, "C2H4(g)": 4.6, "Ir(C2H4)2Cp(g)": -3.0}, "left_on_each_nm2": {"CCHCHCC*": 1.8, "CCHCHCHC*": 1.3, "C2*": 1.0, "CCHCHC*": 0.21, "Ir*": 0.065}, "one_of_its_routes": "Ir(C2H4)2Cp(g) → Ir(s) + CCHCHCHC* + 2 C2H4(g) + H2(g)", "steps": [{"step": "Ir(C2H4)2Cp(g) → Ir(C2H4)2(Cp)*", "values": "as above"}, {"step": "Ir(C2H4)2(Cp)* → Ir(cyclo[CCHCHCHCH])(C2H4)2* + H*", "values": "as above"}, {"step": "Ir(cyclo[CCHCHCHCH])(C2H4)2* → Ir(C2H4)2* + cyclo[CCHCHCHCH]*", "values": "as above"}, {"step": "Ir(C2H4)2* → Ir(C2H4)* + C2H4*", "values": "as above"}, {"step": "cyclo[CCHCHCHCH]* → cyclo[CCCHCHCH]* + H*", "values": "as above"}, {"step": "cyclo[CCCHCHCH]* → CCHCHCHC*", "values": "as above"}, {"step": "Ir(C2H4)* → Ir* + C2H4*", "values": "as above"}, {"step": "C2H4* → C2H4(g)", "times": "2", "values": "as above"}, {"step": "2 H* → H2*, with no saddle by assumption", "values": "as above"}, {"step": "H2* → H2(g)", "values": "as above"}, {"step": "Ir* → Ir(s)", "values": "as above"}]}, "by_thermodynamics": {"about": "Each reactant's most favourable overall reaction by itself or with the film, whatever its rate, among the calculated solids and this network's gases, by rev-vdW-DF2's free energy at 300 °C.", "Ir(C2H4)2Cp": {"reaction": "Ir(C2H4)2Cp(g) → Ir(s) + 23/4 C(s) + 13/4 CH4(g)", "electronic energy, and free energy at 200, 300 and 400 °C with each gas at 1 bar, in eV": {"rev-vdW-DF2": [-5.13, -6.44, -6.68, -6.92], "r²SCAN+rVV10": [-5.27, -6.58, -6.82, -7.06], "optB88-vdW": [-5.21, -6.52, -6.77, -7.0], "RPBE": [-4.32, -5.63, -5.88, -6.11]}, "agreement": "The functionals agree on the sign at 300 °C, where they differ by up to 0.94 eV, or 14% of its mean size."}, "Al(CH3)3": {"reaction": "1/2 IrAl(s) + Al(CH3)3(g) → 1/2 IrAl3(s) + 3/4 C(s) + 9/4 CH4(g)", "electronic energy, and free energy at 200, 300 and 400 °C with each gas at 1 bar, in eV": {"rev-vdW-DF2": [-1.64, -1.99, -2.07, -2.14], "r²SCAN+rVV10": [-1.73, -2.08, -2.16, -2.23], "optB88-vdW": [-1.52, -1.87, -1.94, -2.01], "RPBE": [-1.53, -1.87, -1.95, -2.02]}, "agreement": "The functionals agree on the sign at 300 °C, where they differ by up to 0.22 eV, or 11% of its mean size."}, "H2": "none"}, "decomposition_in_the_gas": {"method": "Single points in Gaussian bases in our DFT code, on PBE0-D3(BJ) structures, for the single steps that a search with the learned potential OrbMol-v2 found likeliest. Saddles have transition-state theory's rates, and bonds that break without one a ceiling, from rejoining at every collision. The rates are for 10 Pa of the vapour in 100 Pa of N2, and are forward ones alone, so less is lost where the products rejoin. Surfaces, chains and routes of several steps aren't counted, and can be far faster. Against 5 measured rates of silanes' and aluminium alkyls' eliminations at high pressure, the rates were off by a mean factor of 18.1 in ωB97M-V, 19.8 in PBE0-D3(BJ) and 86.0 in r²SCAN-D4. As free-energy barriers, in ωB97M-V, 8 differences between them of over 0.2 eV (0.68 on average) were 29% off, and 100% had the right sign. So ωB97M-V missed our pass mark (tenfold, with differences under 50% off and 85% right in sign). No transition metal's rate was checked, nor the slowing at low pressure. These rates aren't in the simulation.", "Ir(C2H4)2Cp": {"fastest_at_400_°C": "Ir(C2H4)2Cp → Ir(C2H4)Cp + C2H4", "log10 of a ceiling on the calculated channels' forward rate per second at 200, 300 and 400 °C": {"ωB97M-V": [-3.6, 0.2, 2.9], "PBE0-D3(BJ)": [-4.6, -0.6, 2.2], "r²SCAN-D4": [-4.5, -0.5, 2.4], "ωB97M(2)": [-5.3, -1.1, 1.8], "CCSD(T)": [-4.0, -0.1, 2.7]}}, "Al(CH3)3": {"fastest_at_400_°C": "Al(CH3)3 → Al(CH3)2 + CH3", "log10 of a ceiling on the calculated channels' forward rate per second at 200, 300 and 400 °C": {"ωB97M-V": [-21.6, -14.8, -9.9], "PBE0-D3(BJ)": [-18.9, -12.6, -8.1], "r²SCAN-D4": [-17.6, -11.4, -7.1], "ωB97M(2)": [-21.1, -14.3, -9.6], "CCSD(T)": [-20.3, -13.7, -9.0]}}, "H2": {"fastest_at_400_°C": "H2 → 2 H", "log10 of a ceiling on the calculated channels' forward rate per second at 200, 300 and 400 °C": {"ωB97M-V": [-39.8, -31.6, -25.8], "PBE0-D3(BJ)": [-38.0, -30.1, -24.5], "r²SCAN-D4": [-39.4, -31.3, -25.6], "ωB97M(2)": [-39.8, -31.6, -25.8], "CCSD(T)": [-40.2, -31.9, -26.1]}}}}, "simulated_growth": {"about": "Simulated every 25 °C. Growth is the metal's atoms a nm² in the last cycle, and counts from 0.15. It's unlimited, as in chemical vapour deposition, if it's over 30 or if a dose of the precursor by itself still deposits over a quarter as much after 200 to 1,900 s of it, on the shared steps, which lack any traps or routes that this cycle's add. That deposit may then still be changing, by tenfold or more. What one reactant deposits otherwise is named at about that share, and etching is a net loss of the metal. Such rates assume an endless supply of gas. Self-limited growth needn't be saturated, since the cycle may clear the residues that stop a reactant by itself. A window is where growth is self-limited, the metal's share of the deposit is within 9 at.% of the film's, the precursor doesn't go on depositing with its residues, and no foreign solid is named. One is named only if it's favoured at the end of every dose (in unlimited growth, of the precursor's), among the elements and the incomplete set of compounds, nearly all binary, that were calculated. The face also has to hold over one atom a nm² of each of its foreign elements, even if only in whole ligands, so a solid may be favoured within a window too. Of several, the one that gains most for each of its atoms is named, though another may be more stable. Wherever growth passed those tests as self-limited, up to five cycles were also run with the precursor's dose 100 times as long, and likewise with that of any co-reactant with Al or Zn. The precursor's part of a deposit is its metal, and that co-reactant's is all the rest. Unless that part was then under 4.5 atoms a nm², or under 7.5 times the usual growth, whole runs followed with the dose 10 and 100 times as long, and one that swings gives its mean. A rise from one length to the next is steep if each usual dose's length adds over 0.15 atoms a nm², and over a quarter of the usual growth. Growth doesn't count as self-limited where that part passes 45 atoms a nm² (80 for the precursor on a metal, with a co-reactant of Si or B, or with one of Al or Zn where the precursor alone deposits under 0.15) with or after a steep rise, even if it then levels off. Where the hundredfold dose gave under 45, but over 13.5 and over 22.5 times the usual growth, a dose 1,000 times as long was run too, which counts only if its own rise is steep. All those runs start from the clean face, which a longer dose can poison sooner, so a rise can be missed. The amounts are given up to 400 °C, and not for the further runs. All four functionals put every checked deposition from a halide, a carbonyl or RuO4 too far uphill, by about half of its enthalpy's mean size, so a lack of growth, or etching, may be false even where they agree.", "doubt": "The precursor's carbon has no sink in the model's main runs, so any that stays shuts the face, and limits the growth by assumption. A lack of deposition by the precursor alone, or a window's upper end, is therefore no sign that it's stable. In the other limit, if its carbon can also become graphite with no barrier, which may be too easy, the precursor alone first goes on depositing at 425 °C in rev-vdW-DF2. Only bare C atoms and chains become graphite, so any other fragments can jam the face, and delay that by over 100 K. Whether rev-vdW-DF2 has a window rests on which adsorbates are assumed to crowd each other.", "rev-vdW-DF2": {"outcomes": {"50 to 100 °C": "no growth of IrAl", "125 to 175 °C": "self-limited growth, off the film's composition", "200 to 250 °C": "self-limited growth, off the film's composition, with solid C favoured", "275 to 300 °C": "self-limited growth, with solid C favoured", "325 to 450 °C": "self-limited growth, off the film's composition, with solid C favoured", "475 to 525 °C": "self-limited growth, off the film's composition", "550 °C": "self-limited growth, off the film's composition; a dose converts or removes nearly all of the main solid within reach, so the amounts may depend on that assumed depth", "575 to 650 °C": "growth, off the film's composition; the co-reactant by itself, from the clean face, goes on depositing its own metal"}, "°C": [100, 150, 200, 250, 300, 350, 400], "Ir in a cycle": [0.045, 1.3, 1.9, 1.1, 2.0, 2.2, 2.5], "Al in a cycle": [0, 0, 0.045, 0.76, 2.7, 6.7, 8.0], "Ir from the precursor alone, with no sink for its carbon": [0.021, 0, 0, 0, 0, 0, 0], "Ir from the precursor alone, if its residues can form solids, and its carbon graphite, with no barrier": [0.021, 0, 0, 0, 0, 0, 0], "atoms from Al(CH3)3 alone, in one dose after a long exposure of the clean face": [0, 0, 0, 0.024, 0.19, 0, 0], "still_changing_in_the_last_cycle": "125 and 225 to 250 °C", "C left in broken ligands by its first dose": [11, 13, 18, 19, 19, 19, 18], "at_100_°C_where_the_cycles_give_no_growth": {"left_on_each_nm2": {"Al(CH3)*": 7.2, "H*": 5.9, "Ir(Cp)*": 1.9, "CCHCHCHC*": 1.3}, "most_limiting_step": "Ir(C2H4)* → Ir* + C2H4*, in the dose and purge of Al(CH3)3. Its barrier on the bare face is 1.11 eV. Made ten times faster both ways, it raises the growth a few cycles later from 0.043 to 0.11, the most of 15 tried that pile up no residue. Over the last 20 of 200 more cycles the mean growth is 0.088 with that haste, and 0.023 without. It makes a bare adatom, which real growth may not need."}}, "r²SCAN+rVV10": {"outcomes": {"50 to 125 °C": "no growth of IrAl", "150 to 250 °C": "self-limited growth, off the film's composition", "275 °C": "self-limited growth", "300 to 375 °C": "self-limited growth, off the film's composition", "400 to 450 °C": "growth, off the film's composition; the deposit rises steeply with a longer dose of Al(CH3)3, to several layers", "475 °C": "growth, off the film's composition; a dose converts or removes nearly all of the main solid within reach, so the amounts may depend on that assumed depth; the deposit rises steeply with a longer dose of Al(CH3)3, to several layers", "500 to 550 °C": "the cycles deposit an excess of the co-reactant's metal, off the film's composition; a dose converts or removes nearly all of the main solid within reach, so the amounts may depend on that assumed depth", "575 °C": "the cycles deposit an excess of the co-reactant's metal, off the film's composition", "600 to 650 °C": "the cycles deposit an excess of the co-reactant's metal, off the film's composition; the co-reactant by itself, from the clean face, goes on depositing its own metal"}, "°C": [100, 150, 200, 250, 300, 350, 400], "Ir in a cycle": [0.008, 0.31, 1.4, 1.2, 0.66, 1.6, 2.1], "Al in a cycle": [0, 0, 0.0059, 0.17, 1.3, 2.8, 4.2], "Ir from the precursor alone, with no sink for its carbon": [0.027, 0, 0, 0, 0, 0, 0], "Ir from the precursor alone, if its residues can form solids, and its carbon graphite, with no barrier": [0.027, 0, 0.01, 0, 0, 0, 0], "atoms from Al(CH3)3 alone, in one dose after a long exposure of the clean face": [0, 0, 0, 0, 0, 0.067, 0.024], "atoms a nm² in a cycle with longer doses of Al(CH3)3": {"375 °C": {"times as long": [1, 10, 100], "Ir": [1.8, 1.8, 1.8], "Al": [3.2, 6.2, 32]}, "400 °C": {"times as long": [1, 10, 100], "Ir": [2.1, 2.1, 2.1], "Al": [4.2, 14, 85]}}, "C left in broken ligands by its first dose": [11, 14, 18, 17, 19, 18, 17], "at_125_°C_where_the_cycles_give_no_growth": {"left_on_each_nm2": {"H*": 12, "AlH(CH3)*": 4.0, "CCHCHCHC*": 3.8, "Al(CH3)*": 3.4}, "most_limiting_step": "CpH* → CpH(g), in the dose and purge of H2. Its barrier on the bare face is 2.45 eV. Made ten times faster both ways, it raises the growth a few cycles later from 0.011 to 0.032, the most of 11 tried that pile up no residue. Over the last 20 of 200 more cycles the mean growth is 0.052 with that haste, and 0.011 without."}}, "optB88-vdW": {"outcomes": {"50 to 100 °C": "no growth of IrAl", "125 to 150 °C": "self-limited growth, off the film's composition", "175 to 275 °C": "self-limited growth, off the film's composition, with solid C favoured", "300 to 350 °C": "self-limited growth, with solid C favoured", "375 °C": "self-limited growth, off the film's composition, with solid C favoured", "400 °C": "self-limited growth, off the film's composition, with solid C favoured; a dose converts or removes nearly all of the main solid within reach, so the amounts may depend on that assumed depth", "425 to 450 °C": "self-limited growth, off the film's composition", "475 °C": "self-limited growth, off the film's composition; a dose converts or removes nearly all of the main solid within reach, so the amounts may depend on that assumed depth", "500 to 575 °C": "self-limited growth, off the film's composition", "600 to 625 °C": "growth, off the film's composition; the deposit rises steeply with a longer dose of Al(CH3)3, to several layers", "650 °C": "growth, off the film's composition; the co-reactant by itself, from the clean face, goes on depositing its own metal"}, "°C": [100, 150, 200, 250, 300, 350, 400], "Ir in a cycle": [0, 1.4, 2.1, 2.3, 2.6, 3.1, 3.4], "Al in a cycle": [0, 0, 0.031, 0.34, 2.6, 4.3, 5.8], "Ir from the precursor alone, with no sink for its carbon": [0.021, 0, 0, 0, 0, 0, 0], "Ir from the precursor alone, if its residues can form solids, and its carbon graphite, with no barrier": [0.021, 0, 0, 0, 0, 0, 0.099], "still_changing_in_the_last_cycle": "125 °C", "C left in broken ligands by its first dose": [11, 14, 19, 19, 19, 19, 19], "at_100_°C_where_the_cycles_give_no_growth": {"left_on_each_nm2": {"Al(CH3)*": 7.1, "Ir(Cp)*": 3.9, "H*": 3.8}, "most_limiting_step": "Ir(C2H4)* → Ir* + C2H4*, in the dose and purge of Al(CH3)3. Its barrier on the bare face is 1.11 eV. Made ten times faster both ways, it raises the growth a few cycles later from 0.0023 to 0.0077, the most of 17 tried that pile up no residue. Over the last 20 of 200 more cycles the mean growth is 0.012 with that haste, and 0.0013 without. It makes a bare adatom, which real growth may not need."}}, "RPBE": {"outcomes": {"50 °C": "no growth of IrAl, with solid C favoured", "75 to 300 °C": "no growth of IrAl", "325 to 375 °C": "no growth of IrAl, with solid C favoured", "400 to 475 °C": "the cycles deposit an excess of the co-reactant's metal, with solid C favoured", "500 °C": "the cycles deposit an excess of the co-reactant's metal", "525 to 650 °C": "the cycles deposit an excess of the co-reactant's metal; the co-reactant by itself, from the clean face, goes on depositing its own metal"}, "°C": [100, 150, 200, 250, 300, 350, 400], "Ir in a cycle": [0, 0, 0, 0, 0, 0, 0], "Al in a cycle": [0, 0, 0, 0, 0, 0.03, 1.6], "Ir from the precursor alone, with no sink for its carbon": [0, 0, 0, 0, 0, 0, 0], "Ir from the precursor alone, if its residues can form solids, and its carbon graphite, with no barrier": [0, 0, 0, 0, 0, 0, 0], "still_changing_in_the_last_cycle": "350 °C", "C left in broken ligands by its first dose": [0, 0, 0, 0, 0, 0, 0], "at_375_°C_where_the_cycles_give_no_growth": {"left_on_each_nm2": {"Al*": 16, "Al(CH3)*": 5.6}}}, "rev-vdW-DF2, if every adsorbate crowds every other": {"50 to 225 °C": "no growth of IrAl", "250 to 325 °C": "self-limited growth, off the film's composition, with solid C favoured", "350 °C": "self-limited growth, off the film's composition", "375 to 400 °C": "self-limited growth", "425 to 450 °C": "self-limited growth, off the film's composition, with solid C favoured", "475 °C": "growth, off the film's composition; a dose converts or removes nearly all of the main solid within reach, so the amounts may depend on that assumed depth; the co-reactant by itself, from the clean face, goes on depositing its own metal", "500 °C": "growth, off the film's composition; the deposit rises steeply with a longer dose of Al(CH3)3, to several layers", "525 to 650 °C": "the cycles deposit an excess of the co-reactant's metal"}}, "one_simulated_cycle": {"about": "Cycle 100 of rev-vdW-DF2's simulation at 275 °C, on each nm². Only the largest amounts are given.", "doses": [{"dose": "Ir(C2H4)2Cp", "gases_given_off_less_taken_up": {"C2H4(g)": 2.7, "H2(g)": 1.8, "Ir(C2H4)2Cp(g)": -1.4, "C2H2(g)": 0.0098}, "left_after_its_purge": {"Al(CH3)*": 4.7, "Al*": 3.0, "CCHCHCHC*": 2.3, "CCHCHC*": 1.8, "C2*": 0.091}, "change_in_solids": {"IrAl(s)": 1.5, "IrAl3(s)": -0.08}}, {"dose": "Al(CH3)3", "gases_given_off_less_taken_up": {"H2(g)": 2.4, "Al(CH3)3(g)": -1.5, "C2H2(g)": 1.2, "CH4(g)": 0.051}, "left_after_its_purge": {"Al(CH3)*": 6.6, "Al*": 2.6, "CCHCHCHC*": 2.3, "CCHCHC*": 1.9}, "change_in_solids": {}}, {"dose": "H2", "gases_given_off_less_taken_up": {"H2(g)": -3.2, "CH4(g)": 1.8, "CpH(g)": 1.5, "C2H4(g)": 0.054, "CH3CHCH2(g)": 0.014}, "left_after_its_purge": {"Al(CH3)*": 4.7, "Al*": 4.0, "CCHCHC*": 1.8, "CCHCHCHC*": 0.86, "AlH*": 0.15, "C2*": 0.12}, "change_in_solids": {"IrAl(s)": -0.13, "IrAl3(s)": 0.1}}], "atoms_still_piling_up_in_each_cycle": {"H": 0.0087, "C": 0.0083, "Al": 0.006}}, "simulated_window_up_to_400_°C": {"rev-vdW-DF2": "none", "r²SCAN+rVV10": "275 °C", "optB88-vdW": "none", "RPBE": "none", "agreement": "The functionals disagree on whether there is one.", "rev-vdW-DF2, if every adsorbate crowds every other": "375 to 400 °C", "what the precursor's own deposition leaves of each window if its carbon can also become graphite with no barrier": {"r²SCAN+rVV10": "275 °C"}, "self-limited growth, without the window's other conditions": {"rev-vdW-DF2": "125 to 400 °C", "r²SCAN+rVV10": "150 to 375 °C", "optB88-vdW": "125 to 400 °C", "RPBE": "none"}}}